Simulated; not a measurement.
{"formula": "Sc3Rh2", "space_group": "P4/mmm", "property": "plasma frequency and Fermi velocity", "method": {"name": "r²SCAN", "program": "The DFT code and BoltzTraP2 26.3.1", "known_error": "In our tests on 28 metals, its plasma frequencies missed the measured ones by 13% in the median and were mostly too high, most of all in the magnets Fe and FeSn, at 1.7 and 2.6 times the measured."}, "notes": ["BoltzTraP2 interpolated the bands from 1848 irreducible k-points. The sums over the Fermi surface are at 300 K, without spin–orbit coupling. The plasma frequency is Drude's, unscreened. All electrons are taken to have one mean free path λ, which isn't calculated. Correlations that make electrons heavier are left out.", "These are the figures of the magnetic order that is given, and can change much with that order.", "The remaining notes are on the crystal's structure and ground state.", "r²SCAN can give a metal moments that are too large, or that the real one lacks, and can choose the wrong order."], "caution": "The crystal's structure or ground state is in some doubt; see the notes after the results.", "values": {"plasma_frequency_eV": 3.11, "rms_fermi_velocity_1e5_m_per_s": 3.93, "resistivity_times_mean_free_path_1e-16_ohm_m2": 21.9, "lowest_plasma_frequency_eV": 2.54, "highest_plasma_frequency_eV": 3.36, "resistivity_times_mean_free_path_along_best_axis_1e-16_ohm_m2": 19.3, "resistivity_times_mean_free_path_along_worst_axis_1e-16_ohm_m2": 30.2, "spin_polarisation_of_current_percent": 28}, "structure": {"cell": {"a": 3.222, "c": 17.566}, "sites": [["Sc", "1a", 0, 0, 0], ["Sc", "1d", 0.5, 0.5, 0.5], ["Sc", "2g", 0, 0, 0.1829], ["Sc", "2g", 0, 0, 0.3644], ["Rh", "2h", 0.5, 0.5, 0.0915], ["Rh", "2h", 0.5, 0.5, 0.2755]], "relaxed_in": "r²SCAN", "starting_structure": "a calculated one from the Alexandria database"}, "ground_state": {"method": "r²SCAN", "program": "dft", "energy_above_hull_meV_per_atom": 32, "magnetic_order": "ferromagnetic", "kind_of_order_is_decided_in_this_method": false}, "notes_on_the_results": {"notes": ["The plasma frequency is 3.36 eV in the ab plane and 2.54 along c, with a root mean square of 3.11.", "The resistivity times λ is 19.3 × 10⁻¹⁶ Ω m² in the ab plane and 30.2 along c, with a harmonic mean of 21.9.", "The mean plasma frequency is 2.49 eV for the majority spin and 1.86 eV for the minority spin, which add in squares. In these sums the two spins have 0.29 and 0.14 states per eV and atom, with root-mean-square velocities of 3.84 and 4.10 × 10⁵ m/s. With one relaxation time, the current's spin polarisation is 28%, in favour of the majority spin.", "The remaining notes are on the crystal's structure and ground state.", "The magnetic order is undecided, since the lowest states are too close to rank with confidence."]}, "run_times": {"this_property": ["r²SCAN single point with band energies, 13 runs (10 atoms, 484 k-points, spin-polarised): from 16 s (bands at 56 k-points) to 37 s (bands at 462 k-points) on 16 vCPUs (AMD EPYC), summing to 6.4 min.", "BoltzTraP2, band interpolation and Boltzmann transport, 5 runs (10 atoms): from 7 s (18 bands, 56 irreducible k-points) to 35 s (21 bands, 1,848 irreducible k-points) on 4 vCPUs (AMD EPYC), summing to 67 s.", "Together these used 1.8 vCPU-hours."]}}